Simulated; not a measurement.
{"formula": "C19H14F2O5", "space_group": "P-1", "property": "effective masses", "method": {"name": "r²SCAN+rVV10 without spin–orbit coupling or phonons, as the bare bands' conductivity masses, averaged over each edge's carriers at 300 K", "program": "The DFT code and BoltzTraP2 26.3.1"}, "notes": ["A carrier's mass is the harmonic mean over directions.", "The distance to the next band is the least at one k-point, among the states within 0.1 eV of the edge.", "A density-of-states mass gives the effective density of states at 300 K, and can lie under the conductivity mass where a band isn't parabolic.", "Values are capped at 50 mₑ. A heavier mass is only rough, and the interpolation's noise can make it far too light.", "Coordinates of k are in the reciprocal axes of the conventional cell.", "The remaining notes are on the crystal's structure and ground state.", "In a crystal of molecules, the gap in r²SCAN+rVV10 was typically 35 to 45% narrower than by G₀W₀ in our tests."], "caution": "Some of these results are doubtful; see the notes after them.", "structure": {"cell": {"a": 7.231, "b": 7.106, "c": 15.838, "alpha": 80.6, "beta": 90.21, "gamma": 71.02}, "sites": [["C", "2i", 0.0128, -0.005, 0.317], ["C", "2i", 0.0014, 0.829, 0.7406], ["C", "2i", 0.0193, 0.7205, 0.0794], ["C", "2i", 0.0275, 0.2186, 0.0952], ["C", "2i", 0.0923, 0.9956, 0.6097], ["C", "2i", 0.1098, 0.1573, 0.182], ["C", "2i", 0.127, 0.6437, 0.7247], ["C", "2i", 0.1697, 0.1827, 0.9542], ["C", "2i", 0.1647, 0.6832, 0.9416], ["C", "2i", 0.185, 0.1582, 0.0432], ["C", "2i", 0.1798, 0.6537, 0.0292], ["C", "2i", 0.213, 0.8102, 0.5929], ["C", "2i", 0.2222, 0.4669, 0.4229], ["C", "2i", 0.2311, 0.6344, 0.651], ["C", "2i", 0.2906, 0.5908, 0.1659], ["C", "2i", 0.2892, 0.2426, 0.4245], ["C", "2i", 0.3077, 0.0719, 0.1759], ["C", "2i", 0.4333, 0.0167, 0.3312], ["C", "2i", 0.4806, 0.0049, 0.2371], ["H", "2i", 0.1046, 0.8506, 0.3032], ["H", "2i", 0.0788, 0.1338, 0.5656], ["H", "2i", 0.1004, 0.5441, 0.3752], ["H", "2i", 0.1382, 0.5067, 0.769], ["H", "2i", 0.1728, 0.4974, 0.4859], ["H", "2i", 0.1701, 0.1802, 0.4346], ["H", "2i", 0.2938, 0.1319, 0.9161], ["H", "2i", 0.2907, 0.6327, 0.9043], ["H", "2i", 0.2916, 0.8032, 0.5346], ["H", "2i", 0.3255, 0.4887, 0.6391], ["H", "2i", 0.341, 0.5284, 0.4087], ["H", "2i", 0.3452, 0.4519, 0.2126], ["H", "2i", 0.3462, 0.7082, 0.181], ["H", "2i", 0.4082, 0.1611, 0.4727], ["O", "2i", 0.0804, 0.6655, 0.164], ["O", "2i", 0.3438, 0.5508, 0.0824], ["O", "2i", 0.3588, 0.2073, 0.3403], ["O", "2i", 0.3561, 0.0699, 0.0921], ["O", "2i", 0.4626, 0.8694, 0.3862], ["F", "2i", 0.4001, 0.8811, 0.7864], ["F", "2i", 0.4044, 0.1897, 0.7662]], "relaxed_in": "r²SCAN+rVV10", "starting_structure": "a measured one from the Crystallography Open Database"}, "values": {"electron_mass_mₑ": 10, "electron_masses_by_direction_mₑ": {"at 17° from a": 5.4, "at 19° from the normal to the ab plane": 11, "at 19° from the normal to the ac plane": "over 50"}, "electron_density_of_states_mass_mₑ": 10, "effective_density_of_conduction_states_at_300_K_per_cm3": 8.4e+20, "conduction_bottom_at": "zone-boundary point k = (0.5, 0.5, 0)", "distance_to_the_next_conduction_band_eV": 0.0, "hole_mass_mₑ": "over 50", "hole_masses_by_direction_mₑ": {"at 7° from b": "over 50", "at 8° from the normal to the bc plane": "over 50", "normal to the ab plane": "over 50"}, "hole_density_of_states_mass_mₑ": 19, "effective_density_of_valence_states_at_300_K_per_cm3": 2e+21, "valence_top_at": "near k = (0.33, 0.18, 0.36)", "distance_to_the_next_valence_band_eV": 0.04}, "ground_state": {"method": "r²SCAN+rVV10", "program": "dft", "energy_above_hull_meV_per_atom": 286, "magnetic_order": "none"}, "notes_on_the_results": {"notes": ["Electrons, whose edge lies at the zone-boundary point k = (0.5, 0.5, 0): 5.43 mₑ at 17° from a, 10.8 at 19° from the normal to the ab plane and 100 at 19° from the normal to the ac plane, with a harmonic mean of 10.5. Their density-of-states mass, with all bands and valleys, is 10.4 mₑ. At the edge's own wavevector, the next band lies 0.06 eV higher. Among the states within 0.1 eV of the edge, that vertical distance falls to zero.", "The valence band comes within 0.02 eV of its top at the zone-boundary point k = (0.5, 0.5, 0) too.", "Holes, whose edge lies at a point near k = (0.33, 0.18, 0.36): 81 mₑ at 7° from b, 170 at 8° from the normal to the bc plane and 3000 normal to the ab plane, with a harmonic mean of 160. Their band comes within 0.02 eV of that edge at the zone-boundary point k = (0.5, 0.5, 0), where the gap counts as direct. Their density-of-states mass, with all bands and valleys, is 18.6 mₑ. At the edge's own wavevector, the next band lies 0.07 eV lower. Among the states within 0.1 eV of the edge, that vertical distance falls to about 0.04 eV.", "HSE06 puts the valence top at zone-boundary point k = (0.5, 0, 0), so the holes' masses may differ from these.", "The remaining notes are on the crystal's structure and ground state.", "Its volume ends 8% smaller than in the measured structure from which it began. The calculation leaves out thermal and zero-point expansion."], "on_the_method": {"known_error": "We have no test on crystals of molecules or on bands as narrow as its electrons' and holes', whose masses depend strongly on the functional, and whose real carriers often hop as small polarons."}}, "run_times": {"this_property": ["r²SCAN+rVV10 single point with band energies, 6 runs (80 atoms, 16 k-points): from 17 s (bands at 2 k-points) to 1.9 min (bands at 257 k-points) on 16 vCPUs (Intel Xeon), summing to 5.8 min.", "BoltzTraP2, band interpolation and Boltzmann transport (80 atoms, 7 bands, 275 irreducible k-points): 4 s on 4 vCPUs (AMD EPYC).", "Together these used 92 vCPU-minutes."]}}